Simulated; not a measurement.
{"formula": "Rb2Cd(CO3)2", "space_group": "R-3m", "property": "orbital make-up of the electronic states", "method": {"name": "r²SCAN, with Löwdin's projections of the states", "program": "our DFT code", "known_error": "In our tests on 61 crystals, our DFT code and VASP agreed within 0.05 eV on a centre and 1 point on a share nine times in ten, but another choice of orbitals often changes a share by 10 to 60% of itself, and typically moves a centre by 0.1 eV, or by 0.3 for an early metal's d and 0.7 for a metal's p."}, "notes": ["Our DFT code projects the states on free atoms' orbitals, made orthogonal by Löwdin's method, and our own script averages over energy, so counts and shares are approximate.", "A shell's centre is the mean energy of the middle 80% of its filled states, over all its element's atoms, and its marks are the means around their 10% and 90% points. Its count includes its share of the bonds, so a formally empty shell has one too.", "What a shell has below the lowest energy that is counted, as in the 2s bands of N, O and F, is left out, so its count can be short.", "In our tests against measurement (in arXiv:1505.05245 and arXiv:2007.11150), r²SCAN put the d states of Zn and Cd 1.6 to 3.2 eV too high.", "Energies are from the valence-band top, and states are counted down to −12 eV, or −17 for Rb 4p and Cd 4d. A shell may have gaps between its marks, so its centre is a mean and needn't be a level. Weight in a distant band can pull a mark far out, and the centre too.", "The shares of the highest filled and the lowest empty state are means over any states that are degenerate with them. Those within 0.3 eV can differ, since a flatter band nearby can outweigh that state.", "These states are calculated without spin–orbit coupling, which would split Rb 4p.", "The remaining notes are on the crystal's structure and ground state.", "The gap in r²SCAN is typically 20 to 30% too narrow, by our tests."], "caution": "Some of these results are doubtful; see the notes after them.", "values": {"filled_shells": {"Rb 4p": {"electrons_per_atom": 6.0, "centre_eV": -9.24, "lower_mark_eV": -9.7, "upper_mark_eV": -8.4}, "Cd 4d": {"electrons_per_atom": 10.0, "centre_eV": -6.7, "lower_mark_eV": -8.1, "upper_mark_eV": -4.8}, "C 2p": {"electrons_per_atom": 1.4, "centre_eV": -5.93, "lower_mark_eV": -7.4, "upper_mark_eV": -4.9}, "O 2p": {"electrons_per_atom": 4.9, "centre_eV": -3.13, "lower_mark_eV": -7.6, "upper_mark_eV": -0.6}}, "shares_within_0.3_eV_of_the_valence_band_top_percent": {"O 2p": 99, "the rest": 1}, "shares_within_0.3_eV_of_the_conduction_band_bottom_percent": {"C 2p": 15, "O 2p": 5, "the rest": 80}, "shares_of_the_highest_filled_state_percent": {"O 2p": 100}, "shares_of_the_lowest_empty_state_percent": {"C 2p": 13, "O 2p": 4, "the rest": 83}}, "structure": {"cell": {"a": 5.425, "c": 18.507}, "sites": [["Rb", "6c", 0, 0, 0.2093], ["Cd", "3a", 0, 0, 0], ["C", "6c", 0, 0, 0.4059], ["O", "18h", 0.1374, 0.8626, 0.5924]], "relaxed_in": "r²SCAN", "starting_structure": "a calculated one, made by putting other elements into a structure from the Materials Project or the Crystallography Open Database and relaxing it with the learned potential PET-OMat"}, "ground_state": {"method": "r²SCAN", "program": "our DFT code", "energy_above_hull_meV_per_atom": 9, "magnetic_order": "none"}, "notes_on_the_results": {"notes": ["The highest energy at which Rb 4p holds most of the states is −8.78 eV, with no empty range between that and the next filled states.", "The rest of the states lies in shells that aren't named, such as most elements' outer s, or in no orbital, as between the atoms. At the conduction-band bottom it is so large that the named shells are a poor description. Most metals' empty p shells aren't projected on, so their neighbours' counts and shares take in part of that weight."]}, "run_times": {"this_property": ["Our DFT code, r²SCAN single point with density of states (11 atoms, 6×6×6 k-mesh, 12×12×12 k-mesh for the density of states): 16 s on 16 vCPUs (Intel Xeon)."]}}